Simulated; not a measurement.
{"formula": "Sr2Zn2O2SeS", "space_group": "P3m1", "property": "Seebeck coefficient against doping and temperature", "of": {"carriers": "holes"}, "method": {"name": "Boltzmann equation at a constant relaxation time, on r²SCAN's bands with spin–orbit coupling", "program": "The DFT code and BoltzTraP2 26.3.1", "known_error": "In our only tests with gaps over 1 eV in r²SCAN, on three oxides and TiCoSb, whose gaps reach 2.2 eV, it fell short of all 14 measured coefficients, typically by a third. Our checks add no k-points between the lines that a note describes, so a value can occasionally be off by several times what they show, above all where many bands cross near an edge, as in a supercell."}, "notes": ["Each mass is that of one parabolic band with as many holes and the same conductivity or Seebeck coefficient.", "While one sign of carrier conducts, the coefficient depends on how the relaxation time changes with energy, and not on its length. The second set of values has scattering in proportion to the density of states, which in doped crystals missed measurements by more, nearly always falling short, and sometimes had the wrong sign.", "Doping only moves the Fermi level in the static crystal's bands, which is crude at 10²¹ per cm³. Phonon drag and polarons are left out, and whether the crystal can be so doped or so heated isn't calculated.", "The remaining notes are on the crystal's structure and ground state.", "The gap in r²SCAN is typically 20 to 30% too narrow, by our tests."], "caution": "Some of these results are doubtful; see the notes after them.", "values": {"net_doping_per_cm3": [1e+18, 1e+19, 1e+20, 1e+21], "seebeck_coefficient_microvolt_per_K": {"300 K": [462, 264, 87, 39], "600 K": [549, 352, 171, 68], "900 K": [617, 420, 233, 92]}, "seebeck_coefficient_with_scattering_by_density_of_states_microvolt_per_K": {"300 K": [434, 236, 50, 28], "600 K": [502, 304, 115, 38], "900 K": [555, 357, 167, 45]}, "seebeck_coefficient_by_axis_microvolt_per_K": {"a": {"300 K": [462, 264, 87, 39], "600 K": [549, 352, 171, 67], "900 K": [616, 419, 232, 91]}, "c": {"300 K": [409, 218, 132, 25], "600 K": [601, 409, 256, 203], "900 K": [800, 604, 427, 312]}}, "conductivity_over_relaxation_time_1e18_per_ohm_m_s": {"300 K": [0.044, 0.43, 3.3, 20], "600 K": [0.032, 0.31, 2.7, 19], "900 K": [0.026, 0.26, 2.4, 18]}, "conductivity_over_relaxation_time_by_axis_1e18_per_ohm_m_s": {"a": {"300 K": [0.066, 0.64, 4.9, 30], "600 K": [0.048, 0.47, 4.0, 29], "900 K": [0.039, 0.38, 3.5, 27]}, "c": {"300 K": [0.00018, 0.0016, 0.0085, 0.14], "600 K": [0.00012, 0.0012, 0.012, 0.19], "900 K": [0.00017, 0.0017, 0.018, 0.38]}}, "fermi_level_below_the_valence_band_top_eV": {"300 K": [-0.09, -0.02, 0.07, 0.31], "600 K": [-0.22, -0.1, 0.04, 0.3], "900 K": [-0.39, -0.21, -0.01, 0.28]}, "conductivity_mass_in_electron_masses": {"300 K": [0.64, 0.66, 0.87, 1.4], "600 K": [0.89, 0.9, 1.0, 1.5], "900 K": [1.1, 1.1, 1.2, 1.6]}, "seebeck_mass_in_electron_masses": {"300 K": [0.78, 0.76, 0.66, 1.3], "600 K": [0.77, 0.77, 0.8, 1.2], "900 K": [0.87, 0.87, 0.91, 1.1]}, "highest_power_factor_over_relaxation_time_1e10_W_per_m_K2_s": {"300 K": 3.9, "600 K": 10, "900 K": 17}, "doping_at_that_power_factor_per_cm3": {"300 K": 7e+20, "600 K": 7e+20, "900 K": 6e+20}, "seebeck_coefficient_at_that_power_factor_microvolt_per_K": {"300 K": 54, "600 K": 89, "900 K": 125}, "with_a_coefficient_of_at_least_100_microvolt_per_K": {"highest_power_factor_over_relaxation_time_1e10_W_per_m_K2_s": {"300 K": 3.6, "600 K": 10}, "doping_at_that_power_factor_per_cm3": {"300 K": 3e+19, "600 K": 5e+20}, "seebeck_coefficient_at_that_power_factor_microvolt_per_K": {"300 K": 178, "600 K": 100}}, "gap_of_these_bands_eV": 2.42}, "structure": {"cell": {"a": 3.968, "c": 11.684}, "sites": [["Sr", "1a", 0, 0, 0], ["Sr", "1b", "1/3", "2/3", 0.4887], ["Zn", "1c", "2/3", "1/3", 0.2643], ["Zn", "1c", "2/3", "1/3", 0.7754], ["O", "1c", "2/3", "1/3", 0.4257], ["O", "1c", "2/3", "1/3", 0.9369], ["Se", "1a", 0, 0, 0.6931], ["S", "1b", "1/3", "2/3", 0.1945]], "relaxed_in": "r²SCAN", "starting_structure": "a calculated one from the Open Quantum Materials Database"}, "ground_state": {"method": "r²SCAN", "program": "dft", "energy_above_hull_meV_per_atom": 3, "magnetic_order": "none"}, "notes_on_the_results": {"notes": ["The bands have a gap of 2.42 eV, against a gap of 2.54 eV without spin–orbit coupling.", "Within 0.3 eV of their top, the valence bands have maxima at Γ (one valley) and at Γ (one valley, 0.19 eV lower).", "The sums count the calculated bands' states within 1.2 eV of the band edges, with BoltzTraP2's limit on the Fermi function's argument (fd._FD_XMAX) set to 60. For the second set, our script finds the mean squared velocity at each energy in bins of 0.005 meV, on up to eight randomly shifted k-meshes.", "BoltzTraP2 interpolated the bands from 278 k-points that symmetry leaves distinct, and misses further points near the edges by about 1 meV. The crystal's lattice planes lie up to 11.7 Å apart, so each k-point near a band edge was put on a line of 16 across the zone, at right angles to those planes. As a check, the sums were repeated with lines of half as many, and with a Fourier series that is smoother from one line to the next, each time with other random shifts. That changes the given tables of Seebeck coefficients and conductivities by 2% or less, with a coefficient's size taken as at least 86 μV/K and at most 500.", "The values without an axis are for grains of all orientations side by side. It can conduct under 5% as well along c as it does at best, so the coefficient there is of little use.", "The highest power factor is sought among the dopings of 10¹⁷ to 10²¹ per cm³ that give the coefficient the carriers' own sign, and leave the Fermi level within 0.5 eV of the gap. At 300 and 600 K its coefficient is under 100 μV/K in size, so the carriers' own conduction of heat would leave a poor thermoelectric."]}, "run_times": {"this_property": ["r²SCAN+SOC single point with band energies, 3 runs (8 atoms, 72 k-points): from 12 s (bands at 24 k-points) to 18 s (bands at 33 k-points) on 16 vCPUs (AMD EPYC), summing to 45 s.", "r²SCAN+SOC single point with band energies (8 atoms, 72 k-points, bands at 209 k-points): 7.6 min on 4 vCPUs (Intel Xeon).", "BoltzTraP2, band interpolation and Boltzmann transport, 3 runs (8 atoms, 16 bands): from 34 s to 40 s (both of those: 278 irreducible k-points) on 4 vCPUs (Intel Xeon), summing to 1.9 min.", "BoltzTraP2, band interpolation and search for valleys (8 atoms, 16 bands, 75 irreducible k-points): 3 s on 4 vCPUs (AMD EPYC).", "Together these used 50 vCPU-minutes."]}}